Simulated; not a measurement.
{"series": "Single impacts of Cl on a rearranged form of amorphous Si₃N₄ with F and NH, along the normal, aimed at point 1 of an evenly scattered sequence", "what_changes": "the impact's energy", "about": "These values are gathered from the members' own records, and the series may have further members that aren't given here. A pair of members is compared in the methods that have both. The methods disagree on it if two put it in opposite orders, each by more than any stated margin, and it's otherwise too close to tell if one is within that margin. Signs are counted likewise. A percentage is null where the mean size is within the margin. Agreement between methods doesn't show that they're right.", "quantities": [{"quantity": "the share of its energy that the projectile takes away, in %", "methods_and_checks": ["Each value is from one trajectory of a neutral atom into a slab at rest, by Born–Oppenheimer dynamics in VASP in the functional that is named. It hasn't been checked against measurements. The periodic cells are small, which can change what leaves and the damage. Such cells were tested against much larger ones with Ar, on a learned potential. Where either cell lost an atom off its top, both lost as many in about 70%. The counts of broken bonds differed by 28% of their mean. Bonds are judged by distance."], "members": [{"member": "5 eV", "note": "In r²SCAN: The Cl is reflected, but lacks 0.11 eV along the normal to get away, and so would fall back and probably bond, which wasn't followed. Nothing else leaves within 453 fs. No bond is left broken or new. Its own record lists a doubt.", "r²SCAN": 0.0}, {"member": "25 eV", "note": "In r²SCAN: The Cl stays, and once relaxed lies 1.3 Å above the host's top, 2.45 Å from the nearest H. Nothing leaves within 331 fs. Once relaxed, the slab's remaining atoms are within 0.8 Å of their places, and no bond between them is broken or new. Its own record lists a doubt.", "r²SCAN": 0.0}]}, {"quantity": "the projectile's greatest depth beneath the host's highest atom, in Å", "methods_and_checks": ["Each value is from one trajectory of a neutral atom into a slab at rest, by Born–Oppenheimer dynamics in VASP in the functional that is named. It hasn't been checked against measurements."], "members": [{"member": "5 eV", "note": "Its own record lists a doubt.", "r²SCAN": -0.27}, {"member": "25 eV", "note": "Its own record lists a doubt.", "r²SCAN": 0.32}]}, {"quantity": "the greatest kinetic energy of any of the slab's atoms, in eV", "methods_and_checks": ["Each value is from one trajectory of a neutral atom into a slab at rest, by Born–Oppenheimer dynamics in VASP in the functional that is named. It hasn't been checked against measurements."], "members": [{"member": "5 eV", "note": "Its own record lists a doubt.", "r²SCAN": 1.06}, {"member": "25 eV", "note": "Its own record lists a doubt.", "r²SCAN": 4.6}]}, {"quantity": "the potential energy at the step with the greatest force on the projectile, in eV", "methods_and_checks": ["Single points in VASP on structures from one r²SCAN trajectory for each member, counted from the slab at rest and the projectile far away. All the methods share those structures, and what an impact leaves is partly chance, so their agreement doesn't make a jump between members a trend. No such energy has been checked against a measurement."], "members": [{"member": "5 eV", "note": "Its own record lists a doubt.", "r²SCAN": 1.18, "r²SCAN+rVV10": 1.05, "PBEsol": 0.79, "RPBE": 1.49}, {"member": "25 eV", "note": "Its own record lists a doubt.", "r²SCAN": 10.38, "r²SCAN+rVV10": 10.2, "PBEsol": 9.65, "RPBE": 11.01}], "agreement": {"margin": 0.2, "all methods": {"on_each_member's_sign": {"agree": 2, "disagree": 0}, "on_each_pair's_order": {"agree": 1, "disagree": 0}}, "r²SCAN+rVV10 against r²SCAN": {"on_each_member's_sign": {"agree": 2, "disagree": 0}, "on_each_pair's_order": {"agree": 1, "disagree": 0}, "mean_difference": -0.155, "mean_absolute_difference_as_percent_of_the_mean_size": 2.7, "mean_absolute_difference_in_changes_between_members_as_percent_of_their_mean_size": 0.5}, "PBEsol against r²SCAN": {"on_each_member's_sign": {"agree": 2, "disagree": 0}, "on_each_pair's_order": {"agree": 1, "disagree": 0}, "mean_difference": -0.56, "mean_absolute_difference_as_percent_of_the_mean_size": 9.7, "mean_absolute_difference_in_changes_between_members_as_percent_of_their_mean_size": 3.7}, "RPBE against r²SCAN": {"on_each_member's_sign": {"agree": 2, "disagree": 0}, "on_each_pair's_order": {"agree": 1, "disagree": 0}, "mean_difference": 0.47, "mean_absolute_difference_as_percent_of_the_mean_size": 8.1, "mean_absolute_difference_in_changes_between_members_as_percent_of_their_mean_size": 3.5}}}]}